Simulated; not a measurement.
{"material": "amorphous SiO₂/largely crystalline HfO₂ with an oxide layer of 75% La and 25% Ga", "family": "dipole layers between amorphous silica and largely crystalline hafnia", "design": {"dopant": "La", "codopant": "Ga", "share": 25}, "added_cations_1e14_per_cm2": {"Ga": 1.81, "La": 5.44}, "method": "Learned potentials made this structure. NEP89 quenched the two films, and PET-MAD relaxed them, and then, with every mass set to 25 u, melted the middle of the stack at 5000 K, held it at 3200 K for 4.5 ps, cooled it to 1400 K in 9 ps and then to 100 K, and relaxed it. r²SCAN at 500 eV (PAW, Γ point, dipole correction) then relaxed it for up to 12 steps, towards 0.12 eV/Å. Atoms tagged 0 stayed where the potentials put them, and those tagged 2 moved as one body. The undoped stacks' and crystalline oxides' values were calculated beforehand in the DFT code, with the same PAW files. A threshold shift is the vacuum step of a blank, which is the same stack with a layer of HfO₂, less this stack's.", "check_against_measurements": "This method missed its check: for six elements, differences between mean shifts were 0.32 V off, where 0.25 was allowed and predicting no change gives 0.44. That supports a large change's direction, and not its size. The other quantities are unchecked. No measured shift was compared for Ga.", "limits": "There is no silicon channel, gate metal or fixed charge, and the layer was put at the interface by hand. The potentials have no explicit long-range electrostatics. PET-MAD's energies favour large dipoles more than r²SCAN's do, so it probably exaggerates differences between layers. The slab's free faces can set its gap. The melt's height is fixed by an assumed volume for each oxide, which the added thickness mostly repeats.", "note": "This is one small glass. Its step scatters from glass to glass by 0.6 to 1.2 V, depending on the layer, so only the mean of many is a prediction. A state's shares are as the DFT code divides it among the atoms, and another division would give other shares.", "zero_of_the_shifts": "The blank only adds HfO₂ to HfO₂, which should shift nothing, yet its vacuum step lies 0.26 ± 0.05 V from that of the stack with no layer, for an unknown cause. So the zero of these shifts is unsure by about that much, and those from the blank were mostly more negative than the measured ones.", "threshold_shift_of_all_cells_V": {"mean": -0.557, "standard_error": 0.062, "cells": 128, "mean_from_the_stack_with_no_layer": -0.292}, "r2SCAN": {"vacuum_step_hafnia_less_silica_eV": -0.699, "slab_gap_eV": 4.143, "highest_filled_state_shares": {"O": 0.96, "Si": 0.0, "Hf": 0.04, "Ga": 0.0, "La": 0.0}, "lowest_empty_state_shares": {"O": 0.49, "Si": 0.04, "Hf": 0.05, "Ga": 0.05, "La": 0.37}, "threshold_shift_V": -0.845, "largest_force_left_eV_per_angstrom": 0.093, "dopants": {"Ga": {"effective_coordination_number": 3.94, "oxygen_bond_angstrom": 1.832, "share_of_its_oxygens_on_Si": 0.5, "share_of_its_oxygens_on_Hf": 0.62}, "La": {"effective_coordination_number": 4.55, "oxygen_bond_angstrom": 2.389, "share_of_its_oxygens_on_Si": 0.57, "share_of_its_oxygens_on_Hf": 0.43}}, "Si_O_Si_bridges": 39, "oxygens_on_one_Si": 18, "O_O_bonds": 0}, "structure_from_the_learned_potentials": {"cell_angstrom": [10.5, 10.5, 29.0], "elements": "O Si Si Si O O O Si O O O O O O O Si O O Si Si O O Si O O Si O O Si O Si O Si O Si O O O Si O O O O O Si Si O O O Si O O O O Si O O Si O O O O O Si O Si O Si Si Si O O O O O Hf O Hf O O Hf Hf Hf Hf Hf O O O Hf O O O O Hf O Hf O O O O O O O O O O O O O Hf O Hf Hf O Hf Hf O O O O Hf Hf O O O Hf O O Hf O Hf Hf Hf O O O Hf O O O O Hf O O Ga O La O La O O La La O Ga O O O La O O O La O", "tags": "11101010011010101100010010001110100001111110111101101010100001010011101011112111111121212122222122121222122212212221111121112221112222112212212111111111111111111111", "positions_angstrom": [[2.615, 5.353, 11.274], [6.372, 9.988, 10.02], [7.52, 7.648, 13.678], [6.634, 8.382, 7.308], [8.258, 6.442, 12.83], [3.826, 2.789, 8.623], [7.726, 0.091, 10.582], [9.465, 2.589, 8.076], [0.504, 2.255, 7.612], [4.967, 9.714, 16.263], [1.808, 7.338, 9.854], [0.215, 10.23, 7.569], [4.405, 9.727, 13.511], [9.564, 5.928, 5.888], [5.226, 0.56, 9.501], [0.152, 10.073, 5.934], [4.153, 2.517, 11.077], [7.939, 3.829, 15.46], [8.408, 1.641, 5.639], [4.251, 2.934, 7.083], [5.741, 6.997, 7.31], [5.906, 7.61, 13.316], [5.97, 5.375, 7.231], [7.142, 5.053, 6.167], [8.373, 4.434, 11.065], [5.689, 0.572, 5.901], [8.088, 7.968, 6.765], [10.138, 7.206, 8.199], [3.88, 9.93, 15.047], [1.946, 3.461, 15.283], [5.86, 5.605, 10.05], [8.391, 1.663, 7.274], [5.03, 2.125, 9.748], [6.766, 9.087, 8.75], [2.854, 0.858, 5.947], [1.548, 0.157, 5.274], [4.211, 0.313, 5.231], [1.232, 1.0, 9.786], [0.4, 6.527, 9.462], [1.932, 6.546, 13.836], [7.095, 6.577, 10.465], [9.266, 2.442, 9.675], [4.466, 6.408, 9.745], [4.683, 4.481, 6.784], [1.648, 7.518, 15.08], [4.881, 8.568, 12.469], [5.641, 9.177, 11.204], [3.452, 0.98, 15.286], [3.076, 2.492, 6.022], [7.225, 2.703, 16.386], [0.744, 4.986, 9.242], [6.43, 4.784, 8.666], [9.803, 6.712, 10.712], [9.149, 4.119, 7.679], [8.426, 6.036, 11.264], [2.651, 0.53, 7.557], [8.208, 9.075, 13.33], [9.586, 7.378, 6.665], [9.504, 0.503, 5.24], [8.792, 3.213, 5.24], [6.974, 1.133, 5.05], [5.51, 4.714, 11.388], [6.045, 9.573, 6.395], [4.78, 3.531, 12.229], [5.433, 1.809, 6.938], [8.686, 4.574, 6.185], [6.572, 2.623, 10.156], [8.1, 2.847, 10.791], [3.121, 6.755, 10.659], [1.196, 0.878, 8.191], [8.602, 2.11, 12.142], [10.424, 8.464, 5.768], [4.912, 2.642, 20.288], [3.235, 2.32, 18.218], [10.281, 2.542, 18.393], [6.675, 6.668, 19.615], [10.169, 1.281, 22.135], [3.221, 3.841, 19.766], [5.102, 7.911, 20.358], [8.438, 2.568, 20.271], [4.588, 0.795, 17.707], [10.139, 4.072, 19.77], [10.067, 9.065, 19.696], [6.522, 9.653, 19.852], [6.669, 5.06, 23.523], [1.551, 2.581, 20.232], [4.92, 9.012, 23.888], [10.144, 0.027, 17.995], [4.92, 7.644, 22.417], [8.154, 5.131, 19.794], [3.164, 3.809, 21.937], [6.669, 6.528, 22.129], [10.172, 3.809, 21.94], [10.168, 5.058, 23.526], [3.167, 1.28, 22.132], [8.593, 1.343, 18.521], [4.916, 3.763, 23.888], [1.421, 9.008, 23.889], [6.549, 8.389, 18.351], [10.168, 6.528, 22.133], [2.77, 10.326, 17.945], [1.421, 3.762, 23.9], [1.418, 0.951, 23.95], [8.419, 0.955, 23.949], [3.47, 3.895, 13.144], [8.415, 6.206, 23.947], [6.676, 3.807, 21.94], [4.92, 0.953, 23.942], [8.278, 7.848, 20.313], [4.919, 2.394, 22.416], [6.676, 9.057, 21.934], [1.412, 1.228, 18.642], [1.418, 7.643, 22.414], [1.418, 6.205, 23.947], [8.419, 7.645, 22.415], [1.378, 6.524, 18.618], [6.562, 0.762, 18.45], [5.263, 5.125, 19.812], [6.582, 5.999, 17.686], [1.338, 7.829, 20.262], [10.169, 10.305, 23.52], [3.051, 9.117, 19.726], [8.24, 1.398, 16.354], [10.021, 0.629, 14.016], [3.17, 6.529, 22.133], [6.671, 10.309, 23.519], [10.171, 9.058, 21.933], [1.305, 10.318, 20.028], [6.632, 3.644, 19.827], [8.468, 10.379, 19.929], [1.418, 2.396, 22.424], [8.421, 2.398, 22.422], [3.168, 10.305, 23.519], [8.424, 3.763, 23.898], [10.219, 7.766, 18.184], [1.382, 5.118, 20.14], [3.168, 5.058, 23.524], [6.672, 1.28, 22.129], [4.623, 10.405, 19.617], [4.92, 6.205, 23.95], [8.422, 9.012, 23.89], [4.109, 2.957, 14.94], [3.168, 9.057, 21.932], [3.157, 7.665, 18.374], [2.516, 4.788, 16.366], [7.422, 3.209, 17.943], [1.536, 3.284, 10.371], [10.4, 5.133, 18.066], [9.472, 10.372, 11.871], [5.553, 2.81, 13.434], [0.246, 8.251, 15.026], [4.881, 7.241, 16.806], [8.614, 5.824, 16.833], [1.732, 6.503, 16.38], [1.967, 4.982, 13.008], [3.618, 7.755, 11.847], [7.696, 7.454, 15.28], [2.88, 8.621, 15.26], [9.836, 2.801, 14.18], [0.655, 3.81, 12.538], [5.637, 2.28, 16.258], [4.276, 4.81, 15.739], [9.163, 9.657, 15.639], [2.858, 4.996, 18.145]]}, "structure_after_r2SCAN": {"cell_angstrom": [10.5, 10.5, 29.0], "elements": "O Si Si Si O O O Si O O O O O O O Si O O Si Si O O Si O O Si O O Si O Si O Si O Si O O O Si O O O O O Si Si O O O Si O O O O Si O O Si O O O O O Si O Si O Si Si Si O O O O O Hf O Hf O O Hf Hf Hf Hf Hf O O O Hf O O O O Hf O Hf O O O O O O O O O O O O O Hf O Hf Hf O Hf Hf O O O O Hf Hf O O O Hf O O Hf O Hf Hf Hf O O O Hf O O O O Hf O O Ga O La O La O O La La O Ga O O O La O O O La O", "tags": "11101010011010101100010010001110100001111110111101101010100001010011101011112111111121212122222122121222122212212221111121112221112222112212212111111111111111111111", "positions_angstrom": [[2.614, 5.336, 11.233], [6.368, 10.01, 9.992], [7.456, 7.634, 13.594], [6.634, 8.382, 7.308], [8.2, 6.406, 12.79], [3.826, 2.789, 8.623], [7.714, 0.181, 10.488], [9.465, 2.589, 8.076], [0.504, 2.255, 7.612], [4.931, 9.729, 16.104], [1.789, 7.314, 9.809], [0.215, 10.23, 7.569], [4.354, 9.749, 13.395], [9.564, 5.928, 5.888], [5.191, 0.546, 9.47], [0.152, 10.073, 5.934], [4.166, 2.492, 11.057], [7.964, 3.811, 15.322], [8.408, 1.641, 5.639], [4.251, 2.934, 7.083], [5.741, 6.997, 7.31], [5.833, 7.597, 13.267], [5.97, 5.375, 7.231], [7.142, 5.053, 6.167], [8.326, 4.421, 11.012], [5.689, 0.572, 5.901], [8.088, 7.968, 6.765], [10.138, 7.206, 8.199], [3.81, 9.942, 14.923], [1.871, 3.501, 15.098], [5.85, 5.615, 10.027], [8.391, 1.663, 7.274], [5.032, 2.11, 9.73], [6.766, 9.087, 8.75], [2.854, 0.858, 5.947], [1.548, 0.157, 5.274], [4.211, 0.313, 5.231], [1.199, 0.966, 9.785], [0.391, 6.489, 9.442], [1.935, 6.546, 13.688], [7.084, 6.594, 10.425], [9.268, 2.435, 9.667], [4.447, 6.392, 9.698], [4.683, 4.481, 6.784], [1.618, 7.496, 14.94], [4.85, 8.575, 12.391], [5.681, 9.175, 11.176], [3.358, 0.984, 15.133], [3.076, 2.492, 6.022], [7.24, 2.667, 16.216], [0.742, 4.959, 9.195], [6.43, 4.784, 8.666], [9.793, 6.659, 10.688], [9.149, 4.119, 7.679], [8.397, 6.015, 11.224], [2.651, 0.53, 7.557], [8.163, 9.038, 13.211], [9.586, 7.378, 6.665], [9.504, 0.503, 5.24], [8.792, 3.213, 5.24], [6.974, 1.133, 5.05], [5.505, 4.722, 11.357], [6.045, 9.573, 6.395], [4.793, 3.527, 12.183], [5.433, 1.809, 6.938], [8.686, 4.574, 6.185], [6.566, 2.62, 10.114], [8.086, 2.828, 10.768], [3.102, 6.735, 10.61], [1.196, 0.878, 8.191], [8.584, 2.11, 12.123], [10.424, 8.464, 5.768], [4.914, 2.519, 20.062], [3.226, 2.262, 18.018], [10.288, 2.448, 18.205], [6.648, 6.562, 19.428], [10.166, 1.174, 21.932], [3.223, 3.757, 19.575], [5.106, 7.809, 20.157], [8.437, 2.478, 20.079], [4.603, 0.751, 17.606], [10.129, 3.986, 19.571], [10.068, 8.972, 19.506], [6.556, 9.544, 19.663], [6.666, 4.953, 23.32], [1.558, 2.481, 20.039], [4.917, 8.905, 23.685], [10.142, -0.07, 17.791], [4.917, 7.537, 22.214], [8.159, 5.049, 19.572], [3.162, 3.703, 21.734], [6.666, 6.421, 21.926], [10.169, 3.702, 21.737], [10.165, 4.952, 23.323], [3.164, 1.174, 21.929], [8.601, 1.258, 18.343], [4.913, 3.656, 23.685], [1.418, 8.902, 23.686], [6.565, 8.287, 18.147], [10.165, 6.422, 21.93], [2.8, 10.252, 17.793], [1.418, 3.655, 23.697], [1.415, 0.844, 23.747], [8.416, 0.848, 23.746], [3.465, 3.858, 13.068], [8.412, 6.1, 23.744], [6.673, 3.7, 21.737], [4.917, 0.846, 23.739], [8.259, 7.762, 20.111], [4.916, 2.287, 22.213], [6.673, 8.95, 21.731], [1.41, 1.135, 18.465], [1.415, 7.536, 22.212], [1.415, 6.098, 23.744], [8.416, 7.539, 22.212], [1.388, 6.444, 18.447], [6.585, 0.673, 18.291], [5.252, 5.013, 19.656], [6.54, 5.882, 17.507], [1.345, 7.741, 20.065], [10.166, 10.199, 23.317], [3.067, 9.02, 19.53], [8.247, 1.357, 16.159], [10.086, 0.567, 13.899], [3.168, 6.422, 21.93], [6.668, 10.202, 23.316], [10.168, 8.951, 21.73], [1.296, 10.22, 19.835], [6.624, 3.535, 19.637], [8.491, 10.291, 19.745], [1.415, 2.289, 22.221], [8.418, 2.291, 22.219], [3.165, 10.198, 23.316], [8.421, 3.656, 23.696], [10.2, 7.656, 18.005], [1.356, 5.035, 19.968], [3.165, 4.951, 23.321], [6.669, 1.173, 21.926], [4.65, 10.303, 19.466], [4.918, 6.099, 23.747], [8.419, 8.905, 23.687], [4.11, 2.923, 14.844], [3.165, 8.95, 21.729], [3.182, 7.577, 18.18], [2.492, 4.774, 16.213], [7.449, 3.122, 17.776], [1.568, 3.269, 10.332], [10.43, 5.024, 17.848], [9.468, 10.377, 11.779], [5.577, 2.815, 13.384], [0.177, 8.149, 14.89], [4.947, 7.203, 16.556], [8.632, 5.83, 16.72], [1.72, 6.476, 16.227], [1.953, 4.927, 12.975], [3.588, 7.786, 11.751], [7.604, 7.471, 15.204], [2.81, 8.635, 15.116], [9.9, 2.756, 14.145], [0.647, 3.769, 12.448], [5.65, 2.245, 16.117], [4.254, 4.785, 15.606], [9.146, 9.62, 15.498], [2.838, 4.918, 17.984]]}, "run_times": ["melt and quench of 2 cells with the learned potential PET-MAD, 64 runs (164 atoms): 2,234 to 7,259 s each on 4 vCPUs (AMD EPYC, Intel Xeon).", "r²SCAN relaxation, 128 runs (164 atoms): 120 to 1,363 s each on 16 vCPUs (AMD EPYC, Intel Xeon).", "HSE06 single point, 4 runs (164 atoms): 431 to 812 s each on 16 vCPUs (AMD EPYC, Intel Xeon)."]}